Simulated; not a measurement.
{"series": "Ru in the voids of amorphous W–N", "what_changes": "the share of N", "about": "These values are gathered from the members' own records, and the series may have further members that aren't given here. A pair of members is compared in the methods that have both. The methods disagree on it if two put it in opposite orders, each by more than any stated margin, and it's otherwise too close to tell if one is within that margin. Signs are counted likewise. A percentage is null where the mean size is within the margin. Agreement between methods doesn't show that they're right.", "quantities": [{"quantity": "the mean solution energy of an extra atom that was put into a void, against its element, in eV", "methods_and_checks": ["Plane-wave PAW DFT, on paths that a learned potential proposed, in cells of 100 to 120 atoms that learned potentials quenched. The other methods are single points on them, and PBEsol's and RPBE's are scaled to their own volumes. This missed its check. It rests on three loose measurements of Cu's activation energy, with a mark of 25% on average. The last probably includes the energy of solution, and our mean top over the element is 58% under it. We found no value that we could use for amorphous Ta–N, Ta–Si–N, Ti–Si–N, W–N or a carbide. In 32 scored cases in metallic glasses the same barrier was on average 53% off, and too low in all. So these single hops' barriers and rates shouldn't be taken for those of long-range diffusion. No solution energy was checked. Sites differ, so in nitrides and carbides a case's mean solution energy has a standard error of about 0.24 eV (34% of its typical size), and its mean barrier one of 0.23 eV (18%). In other hosts those are 0.16 eV (26%) and 0.18 eV (16%)."], "members": [{"member": "amorphous W₄N", "note": "In 1 of 6 places it took a host atom's site. Its record has doubts on 2 of 6 places.", "PBEsol": 0.6, "RPBE": 0.67}, {"member": "amorphous W₂N"}, {"member": "amorphous WN", "note": "Its record has doubts on 1 of 6 places.", "PBEsol": 0.38, "RPBE": 0.9}]}, {"quantity": "the mean barrier of the lowest single hop that was found from where it came to rest, in eV", "methods_and_checks": ["Plane-wave PAW DFT, on paths that a learned potential proposed, in cells of 100 to 120 atoms that learned potentials quenched. The other methods are single points on them, and PBEsol's and RPBE's are scaled to their own volumes. This missed its check. It rests on three loose measurements of Cu's activation energy, with a mark of 25% on average. The last probably includes the energy of solution, and our mean top over the element is 58% under it. We found no value that we could use for amorphous Ta–N, Ta–Si–N, Ti–Si–N, W–N or a carbide. In 32 scored cases in metallic glasses the same barrier was on average 53% off, and too low in all. So these single hops' barriers and rates shouldn't be taken for those of long-range diffusion. No solution energy was checked. Sites differ, so in nitrides and carbides a case's mean solution energy has a standard error of about 0.24 eV (34% of its typical size), and its mean barrier one of 0.23 eV (18%). In other hosts those are 0.16 eV (26%) and 0.18 eV (16%)."], "members": [{"member": "amorphous W₄N", "note": "In 1 of 6 places it took a host atom's site. Its record has doubts on 2 of 6 places.", "r²SCAN": 1.72, "PBEsol": 1.68, "RPBE": 1.63}, {"member": "amorphous W₂N", "note": "Its record has doubts on 1 of 6 places.", "PBEsol": 1.72, "RPBE": 1.66}, {"member": "amorphous WN", "note": "Its record has doubts on 1 of 6 places.", "r²SCAN": 1.44, "PBEsol": 1.41, "RPBE": 1.3}]}, {"quantity": "the mean energy at that hop's top, against the guest's element, in eV", "methods_and_checks": ["Plane-wave PAW DFT, on paths that a learned potential proposed, in cells of 100 to 120 atoms that learned potentials quenched. The other methods are single points on them, and PBEsol's and RPBE's are scaled to their own volumes. This missed its check. It rests on three loose measurements of Cu's activation energy, with a mark of 25% on average. The last probably includes the energy of solution, and our mean top over the element is 58% under it. We found no value that we could use for amorphous Ta–N, Ta–Si–N, Ti–Si–N, W–N or a carbide. In 32 scored cases in metallic glasses the same barrier was on average 53% off, and too low in all. So these single hops' barriers and rates shouldn't be taken for those of long-range diffusion. No solution energy was checked. Sites differ, so in nitrides and carbides a case's mean solution energy has a standard error of about 0.24 eV (34% of its typical size), and its mean barrier one of 0.23 eV (18%). In other hosts those are 0.16 eV (26%) and 0.18 eV (16%)."], "members": [{"member": "amorphous W₄N", "note": "In 1 of 6 places it took a host atom's site. Its record has doubts on 2 of 6 places.", "r²SCAN": 2.39, "PBEsol": 2.28, "RPBE": 2.3}, {"member": "amorphous W₂N"}, {"member": "amorphous WN", "note": "Its record has doubts on 1 of 6 places.", "r²SCAN": 2.17, "PBEsol": 1.79, "RPBE": 2.19}]}]}